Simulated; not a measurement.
{"formula": "Y2Cu3In", "space_group": "Fmmm", "property": "relaxed structure and formation energy", "method": {"name": "r²SCAN", "program": "dft", "known_error": "On alloys and other crystals with few anions or none in our tests, it missed measured formation enthalpies by 0.05 eV per atom and volumes by 1.5% on average. Its competing phases and elements may have used any of our builds. Put on one zero, their energies agreed within 0.13 meV per atom in nine of ten, but about one magnetic run in fifty ended in another state."}, "notes": ["A learned potential took the relaxation's first steps, and DFT finished it. No distortion of lower symmetry was looked for, except any that an order of spins or orbitals brings, so the crystal may be unstable against one.", "The hull is built from a list of measured and predicted phases of these elements, in the same method. Most of those were relaxed by a learned potential and then loosely by DFT, which in a few left the potential's cell as it was.", "In our tests the cohesive energies of 22 transition metals missed by 0.4 eV per atom on average, and a compound carries its elements' errors in proportion.", "The states at the Fermi level are averaged over about 0.1 eV.", "A label such as Y1 counts that element's sites, in the structure's order.", "The formation energy is relative to hcp Y (ferromagnetic in r²SCAN, unlike the real metal; the moments lower that metal by about 40 meV per Y atom), fcc Cu and tetragonal In.", "Our list of phases has no other structure of this formula, so none was compared."], "values": {"formation_energy_eV_per_atom": -0.278, "energy_above_hull_meV_per_atom": 103, "cohesive_energy_eV_per_atom": 4.0, "band_gap_eV": 0.0, "states_at_fermi_level_per_eV_per_atom": 0.73, "unenhanced_sommerfeld_coefficient_mJ_per_K2_per_mol_of_atoms": 1.71, "density_g_per_cm3": 6.62, "volume_Å3_per_atom": 20.21, "magnetic_order": "none", "dimensions_of_bonding": 3, "is_polar": false, "nearest_neighbours_Å": {"Cu–Cu": 2.45, "Cu–In": 2.6, "Y–Cu": 3.0, "Y–In": 3.13}, "neighbours": {"Y1": "4 In at 3.13 Å, 8 Cu (4 at 3.14 and 4 at 3.15 Å) and 2 Y at 3.63 Å", "Y2": "10 Cu (6 at 3.00 and 4 at 3.21 Å), 2 In at 3.15 Å and 1 Y at 3.43 Å", "Cu1": "2 Cu at 2.47 Å, 1 In at 2.63 Å and 6 Y (2 at 3.00 and 4 at 3.15 Å)", "Cu2": "2 Cu at 2.45 and 2.47 Å, 1 In at 2.60 Å and 6 Y (2 at 3.00, 2 at 3.14 and 2 at 3.21 Å)", "In": "3 Cu (2 at 2.60 and 1 at 2.63 Å) and 6 Y (4 at 3.13 and 2 at 3.15 Å)"}, "lowest_mixture_of_other_formulas": [{"formula": "Y2Cu2In", "space_group": "P4/mbm", "share_of_atoms": 0.625, "formation_energy_eV_per_atom": -0.433, "structure_is_from": "the Materials Project"}, {"formula": "YCu5", "space_group": "P6/mmm", "share_of_atoms": 0.25, "formation_energy_eV_per_atom": -0.194, "structure_is_from": "the Materials Project"}, {"formula": "YCuIn", "space_group": "P-62m", "share_of_atoms": 0.125, "formation_energy_eV_per_atom": -0.5, "structure_is_from": "the Materials Project"}], "energy_above_that_mixture_meV_per_atom": 103}, "structure": {"cell": {"a": 7.268, "b": 8.804, "c": 15.165}, "sites": [["Y", "8f", 0.25, 0.25, 0.25], ["Y", "8g", 0.2362, 0, 0], ["Cu", "8i", 0, 0, 0.162], ["Cu", "16m", 0, 0.2426, 0.0808], ["In", "8i", 0, 0, 0.3352]], "relaxed_in": "r²SCAN", "before_relaxation": {"source": "a calculated one from the Alexandria database", "space_group": "Fmmm", "cell": {"a": 7.114, "b": 8.91, "c": 15.497}, "sites": [["Y", "8f", 0.25, 0.25, 0.25], ["Y", "8g", 0.2381, 0, 0], ["Cu", "8i", 0, 0, 0.1627], ["Cu", "16m", 0, 0.2428, 0.0806], ["In", "8i", 0, 0, 0.3351]]}}, "notes_on_the_results": {"notes": ["No lower state came from starting with parallel or opposed spins."]}, "run_times": {"relaxation_and_ground_state": ["The learned potential PET-MAD, first guess at the structure, which DFT may not use (12 atoms): 13 s on 4 vCPUs (AMD EPYC).", "r²SCAN single point, 8 runs (12 atoms): from 22 s (144 k-points, light settings) to 47 s (128 k-points, spin-polarised, light settings) on 4 vCPUs (Intel Xeon), summing to 4.8 min.", "r²SCAN single point, 9 runs: from 16 s (12 atoms, 384 k-points) to 47 s (24 atoms, 72 k-points, spin-polarised, light settings) on 16 vCPUs (Intel Xeon), summing to 4.8 min.", "r²SCAN relaxation, 2 runs (12 atoms): 27 s (189 k-points, 8 steps) and 30 s (384 k-points, 5 steps) on 16 vCPUs (Intel Xeon).", "r²SCAN single point with band energies (12 atoms, 189 k-points, bands at 193 k-points): 26 s on 16 vCPUs (Intel Xeon).", "Together these used 2.0 vCPU-hours."]}}